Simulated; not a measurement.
{"formula": "HfV3Ga2N2", "space_group": "P3m1", "property": "magnetic moments under pressure", "method": {"name": "r²SCAN, from cells of slightly less and more volume with the shape and atoms relaxed, at 0 K", "program": "dft", "known_error": "In our tests of r²SCAN on three strongly magnetic metals, the net moment's fall with pressure was within 12% of the measured one in two of them, but three times too small in YFe₂, and in 29 crystals whose d ln m/d ln V was 1 or more, another meta-GGA found no magnetic order in half, and typically differed by a factor of two in the rest."}, "notes": ["The values leave out spin–orbit coupling.", "The remaining notes are on the crystal's structure and ground state.", "r²SCAN can give a metal moments that are too large, or that the real one lacks, and can choose the wrong order."], "caution": "The crystal's structure or ground state is in some doubt; see the notes after the results.", "structure": {"cell": {"a": 2.998, "c": 13.005}, "sites": [["Hf", "1a", 0, 0, 0], ["V", "1a", 0, 0, 0.3346], ["V", "1b", "1/3", "2/3", 0.4933], ["V", "1b", "1/3", "2/3", 0.8139], ["Ga", "1a", 0, 0, 0.6533], ["Ga", "1b", "1/3", "2/3", 0.1764], ["N", "1c", "2/3", "1/3", 0.4138], ["N", "1c", "2/3", "1/3", 0.8952]], "relaxed_in": "r²SCAN", "starting_structure": "a calculated one from the Open Quantum Materials Database"}, "values": {"log_moment_slope_with_log_volume": 8.71, "hydrostatic_bulk_modulus_GPa": 157}, "ground_state": {"method": "r²SCAN", "program": "dft", "energy_above_hull_meV_per_atom": 106, "magnetic_order": "antiferromagnetic", "kind_of_order_is_decided_in_this_method": false}, "notes_on_the_results": {"notes": ["With 2% less and more volume (steps of 0.02 in ln V), and the shape and atoms relaxed, in the same magnetic order, the pressure changes by +3.35 and −2.93 GPa, which is a bulk modulus of 157 GPa. Each 1% of volume changes a by 0.35% and c by 0.31%.", "The integral of the spin density's size, which is 0.32 μB per atom, changes by −16.30% when squeezed and by +18.55% when stretched, so d ln m/d ln V is 8.71.", "The remaining notes are on the crystal's structure and ground state.", "The magnetic order is undecided, since the lowest states are too close to rank with confidence.", "In its magnetic order, a distortion shifts atoms by up to 0.01 Å, which is averaged out in the structure that is given."]}, "run_times": {"this_property": ["r²SCAN relaxation in a fixed cell, 7 runs (16 atoms, 432 k-points, spin-polarised): from 2.1 min (3 steps) to 4.6 min (5 steps) on 16 vCPUs (Intel Xeon), summing to 22 min."]}}